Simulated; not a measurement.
{"formula": "MnS3O9", "space_group": "Cc", "property": "electric field gradients and quadrupole couplings", "method": {"name": "r²SCAN+U (U = 1.7 eV on Mn)", "program": "dft", "known_error": "In our tests on 74 crystals, none a known magnet or with a U, 83 quadrupole couplings lay typically 10% from the measured ones, but small ones can be far off, and in four salts with nearly degenerate d orbitals Fe's Mössbauer splittings were mostly 1.6 to 3 times too large."}, "notes": ["The gradients are for atoms at rest. Vzz is the tensor's principal value of largest size. A coupling is the size of eQVzz/h, for the isotope's tabulated quadrupole moment Q (Stone, IAEA, INDC(NDS)-0833, 2021). A site's number counts its element's sites in the structure's order.", "The gradients are those of the magnetic state, whose order, uneven filling of the orbitals or slight distortion can give a site a gradient or an asymmetry that the structure's symmetry forbids. Where it makes a site's atoms differ, the largest is given. An NQR line leaves out the hyperfine field of that order, which would split it.", "The remaining notes are on the crystal's structure and ground state.", "In our tests on oxides of divalent Mn or Ni, the gap in r²SCAN with a U was mostly too narrow, by up to 1.8 eV.", "r²SCAN+U can choose the wrong magnetic order, or give one to a crystal that really has none."], "caution": "The crystal's structure or ground state is in some doubt; see the notes after the results.", "values": {"sites": {"Mn": {"Vzz_1e21_V_per_m2": 7.43, "asymmetry": 0.14, "Vzz_axis": "towards a neighbouring O", "isotope": "55Mn", "quadrupole_coupling_size_MHz": 59.3, "highest_NQR_line_MHz": 17.7}, "S1": {"Vzz_1e21_V_per_m2": 6.77, "asymmetry": 0.41, "isotope": "33S", "quadrupole_coupling_size_MHz": 11.4, "highest_NQR_line_MHz": 5.83}, "S2": {"Vzz_1e21_V_per_m2": -17.5, "asymmetry": 0.6, "isotope": "33S", "quadrupole_coupling_size_MHz": 29.4, "highest_NQR_line_MHz": 15.5}, "S3": {"Vzz_1e21_V_per_m2": 7.61, "asymmetry": 0.44, "isotope": "33S", "quadrupole_coupling_size_MHz": 12.8, "highest_NQR_line_MHz": 6.59}, "O1": {"Vzz_1e21_V_per_m2": 13.8, "asymmetry": 0.12, "isotope": "17O", "quadrupole_coupling_size_MHz": 8.53, "highest_NQR_line_MHz": 2.55}, "O2": {"Vzz_1e21_V_per_m2": 14.1, "asymmetry": 0.1, "isotope": "17O", "quadrupole_coupling_size_MHz": 8.72, "highest_NQR_line_MHz": 2.61}, "O3": {"Vzz_1e21_V_per_m2": -10.6, "asymmetry": 0.33, "isotope": "17O", "quadrupole_coupling_size_MHz": 6.56, "highest_NQR_line_MHz": 1.93}, "O4": {"Vzz_1e21_V_per_m2": 17.4, "asymmetry": 0.76, "isotope": "17O", "quadrupole_coupling_size_MHz": 10.8, "highest_NQR_line_MHz": 2.97}, "O5": {"Vzz_1e21_V_per_m2": 12.5, "asymmetry": 0.07, "isotope": "17O", "quadrupole_coupling_size_MHz": 7.76, "highest_NQR_line_MHz": 2.33}, "O6": {"Vzz_1e21_V_per_m2": -11.7, "asymmetry": 0.17, "isotope": "17O", "quadrupole_coupling_size_MHz": 7.26, "highest_NQR_line_MHz": 2.16}, "O7": {"Vzz_1e21_V_per_m2": 11.9, "asymmetry": 0.3, "isotope": "17O", "quadrupole_coupling_size_MHz": 7.36, "highest_NQR_line_MHz": 2.17}, "O8": {"Vzz_1e21_V_per_m2": 13.8, "asymmetry": 0.14, "isotope": "17O", "quadrupole_coupling_size_MHz": 8.52, "highest_NQR_line_MHz": 2.55}, "O9": {"Vzz_1e21_V_per_m2": 13.9, "asymmetry": 0.16, "isotope": "17O", "quadrupole_coupling_size_MHz": 8.63, "highest_NQR_line_MHz": 2.57}}}, "structure": {"cell": {"a": 15.583, "b": 7.318, "c": 9.073, "beta": 132.54}, "sites": [["Mn", "4a", 0, 0.2572, 0], ["S", "4a", 0.145, 0.4371, 0.8723], ["S", "4a", 0.2619, -0.0082, 0.8761], ["S", "4a", 0.3827, 0.436, 0.6676], ["O", "4a", 0.0468, 0.4455, 0.2202], ["O", "4a", 0.1232, 0.3341, 0.9813], ["O", "4a", 0.1415, 0.0675, 0.244], ["O", "4a", 0.2423, 0.4129, 0.5359], ["O", "4a", 0.1918, 0.3337, 0.806], ["O", "4a", 0.319, 0.0377, 0.3026], ["O", "4a", 0.4339, 0.3117, 0.8287], ["O", "4a", 0.4083, 0.3704, 0.2207], ["O", "4a", 0.3917, 0.3868, 0.5226]], "relaxed_in": "r²SCAN+U (U = 1.7 eV on Mn)", "starting_structure": "a calculated one from the Alexandria database"}, "ground_state": {"method": "r²SCAN+U", "program": "dft", "energy_above_hull_meV_per_atom": 35, "magnetic_order": "antiferromagnetic"}, "notes_on_the_results": {"notes": ["Among the atoms of Mn, Vzz lies along 2 different directions.", "By Löwdin's projections, Mn's d orbitals hold 5.16 electrons, and dxy + dx²−y² − (dxz + dyz)/2 − dz² is +0.05, with z along the axis of Vzz. These counts move charge from anions to cations, so they compare only between sites with like neighbours, and to about 0.03 electron. A positive imbalance makes Vzz more positive, but uneven p orbitals, which aren't counted, often outweigh it.", "The remaining notes are on the crystal's structure and ground state.", "The crystal's relaxation moved far from the starting structure.", "Started from a learned potential's guess instead, DFT relaxes the crystal into another form, with space group Cc and 14.01 Å³ per atom, which is 11 meV per atom lower, and which the energy above the hull doesn't count."]}, "run_times": {"this_property": ["r²SCAN+U single point with electric field gradients (26 atoms, 100 k-points, spin-polarised): 69 s on 16 vCPUs (AMD EPYC).", "r²SCAN+U single point (26 atoms, 100 k-points, spin-polarised): 88 s on 16 vCPUs (AMD EPYC).", "Together these used 42 vCPU-minutes."]}}